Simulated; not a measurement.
{"formula": "Cu2In2Se3S", "space_group": "C2", "property": "barrier to an ion's migration", "of": {"ion": "Cu", "charge": 1, "mechanism": "vacancy", "path": "the easiest"}, "method": {"name": "HSE06 in a supercell, on paths from nudged elastic bands in the learned potential PET-MAD", "program": "The DFT code, with UPET 0.3.1 and ASE 3.30 for the paths", "known_error": "In our tests on 21 barriers of charged defects in insulators, nearly all of them vacancies, HSE06 missed the measured one by 0.16 eV on average and was too low in 17, where r²SCAN missed by 0.13 eV."}, "notes": ["The barrier is the least energy, above the lowest form of one isolated vacancy, at which the hops that were found join into an endless path. The energy to make the vacancy, its binding to other defects, and zero-point motion are left out.", "The supercell has 48 atoms and repeats every 10.7 Å, with the crystal's lattice held. The vacancy is made by removing Cu⁺, against a uniform background charge, so no polaron goes with it. The lattice is r²SCAN's, and HSE06's own could give another barrier. The potential has no notion of charge, so its own energies may be those of another charge.", "The potential's own figures and the size corrections come from structures that the learned potential PET-MAD relaxed and DFT didn't. The potential was trained on r²SCAN, and has no notion of charge.", "Each energy has its own size correction, for the strain between the defect and its periodic copies, which the potential finds in a cell of 288 atoms.", "HSE06 samples the supercell's whole zone with a mesh of 4 k-points.", "The limiting hop is that of DFT's path, and needn't be the one that sets the potential's own barrier.", "The search follows a limited number of forms and hops, and can miss a lower path.", "Fixed settings of the search for hops, unless a run says otherwise: BFGS relaxes the defect's forms to 0.015 eV/Å or for 150 steps, whichever comes first. Each hop is first relaxed halfway along, in up to 5 of the roomiest ways past the atoms in between. Only hops that may bear on a barrier, and a few more, get a band, by one of those ways. Another way gets one only if its middle lies below that band's top, so a lower way can be missed. A band starts with 5 to 9 images between its ends, and has springs of 1 eV/Å² and the improved tangent. FIRE moves it to 0.3 eV/Å or for 25 steps, and then, with its top image climbing and looser limits for the others, to 0.04 eV/Å or for 80 steps. A band that passes a resting place is split there. A top image that hasn't settled is then moved on its own, by BFGS. A hop is given up if its ends relax to other places, if over 0.12 eV/Å is left on its top image, or if an atom jumps over 2.2 Å between images. In a larger cell BFGS relaxes each form and saddle to 0.01 eV/Å or for 110 steps, with a saddle kept from moving along its unstable mode, or along its band if none is found. It counts as lost there if its fastest atom's distance to one of its 4 nearest neighbours changes by over 0.3 Å. Any band still running 120 minutes into the search is stopped, and so is any relaxation at 180 minutes.", "Fixed settings of the denser bands in PET-MAD: up to 12 hops that still have no saddle, and may decide the easiest path or the barrier that was asked for, get such bands from two starts, and keep the lower. Those have 7 to 35 images between their ends, whatever number the run has set, and springs of 5 eV/Å². FIRE moves them whole for up to 250 steps, and only then do their top images climb, by BFGS. They are given up 220 minutes into the search, and in this potential the search's other two limits on time are 180 minutes longer than usual.", "Fixed settings of DFT's correction of a hop: it takes up to 10 quasi-Newton steps, which start from the potential's force constants and move no atom over 0.2 Å. They end once the next is predicted to change the energy by under 0.02 eV, or 0.06 after the last that is allowed, and that change is added. A saddle whose first forces reach 0.15 eV/Å (rms) is also tested by a step off it, if any step is left. HSE06 takes its own such steps after the semilocal functional's, from that one's geometry and force constants wherever it has settled the cell.", "The remaining notes are on the crystal's structure and ground state.", "r²SCAN puts Cu's and Ag's filled d levels too high, so such a compound's gap is typically 0.6 to 1.1 eV too narrow, and can close."], "values": {"barrier_eV": 1.1, "path_crosses_the_crystal": "in the (2 0 −1) plane", "hops_calculated_in_DFT": [{"between": "two Cu sites", "length_Å": 3.82, "direction": "in the ac plane", "saddle_above_the_lowest_form_eV": 0.92}, {"between": "two Cu sites", "length_Å": 4.18, "saddle_above_the_lowest_form_eV": 1.1}, {"between": "two Cu sites", "length_Å": 4.09, "direction": "in the ac plane", "saddle_above_the_lowest_form_eV": 1.11}, {"between": "two Cu sites", "length_Å": 5.74, "direction": "along c", "saddle_above_the_lowest_form_eV": 1.22}, {"between": "two Cu sites", "length_Å": 5.73, "direction": "along b", "saddle_above_the_lowest_form_eV": 1.27}], "neighbours_of_the_moving_ion": {"at_the_limiting_saddle": "3 Se at 2.33 to 2.57 Å and 2 In at 2.92 to 3.41 Å", "nearest_other_atom_there": "Se at 3.06 Å", "nearest_Se_there_had_they_not_moved": "2.01 to 2.70 Å", "nearest_Se_when_it_is_on_its_lattice_site": "3 at 2.44 Å"}, "size_correction_in_the_barrier_eV": -0.03, "by_the_learned_potential_alone": {"barrier_eV": 1.09, "energies_along_the_limiting_hop_without_size_correction_eV": [0.0, 0.09, 0.25, 0.65, 1.12, 1.17, 1.05, 0.66, 0.34, 0.16, 0.0], "limiting_hop_bows_by_Å": 1.1}}, "structure": {"cell": {"a": 12.878, "b": 5.727, "c": 5.736, "beta": 116.42}, "sites": [["Cu", "4c", 0.118, 0, 0.8516], ["In", "4c", 0.1237, 0.4808, 0.3776], ["Se", "2a", 0, 0.7674, 0], ["Se", "4c", 0.2502, 0.2362, 0.2175], ["S", "2b", 0, 0.215, 0.5]], "relaxed_in": "r²SCAN", "starting_structure": "a calculated one, made by putting other elements into a structure from the Materials Project or the Crystallography Open Database and relaxing it with the learned potential PET-OMat"}, "ground_state": {"method": "r²SCAN", "program": "dft", "energy_above_hull_meV_per_atom": 2, "magnetic_order": "none"}, "notes_on_the_results": {"notes": ["For comparison, r²SCAN by the DFT code puts the limiting saddle 1.13 eV above the same form of the vacancy, with the same correction for the cell's size, where HSE06 has 1.10. r²SCAN's forces were already small for the vacancy and the saddle, which it left as the potential had relaxed them.", "On the vacancy as the potential had relaxed it, HSE06 found forces of 0.25 eV/Å (rms), and took 1 step, which moved atoms by up to 0.07 Å. On the saddle as the potential had relaxed it, HSE06 found forces of 0.25 eV/Å (rms), and took 1 step, which moved atoms by up to 0.20 Å.", "HSE06's barrier was sought only for the easiest path. In the semilocal functional, the easiest path takes 1.11 eV, and joining hops into one network in all three directions takes 1.13 eV, by a calculation that rests partly on structures which only the potential relaxed.", "In the supercell the potential has 1.15 eV for the saddle that limits its own easiest path, and on the same structures, with no atom moved, a second potential, PET-OMat, has 1.15 eV."]}, "run_times": {"this_property": ["HSE06 single point, 18 runs: from 21 s (8 atoms, 50 k-points) to 2.4 min (47 atoms, 4 k-points, charged cell) on 16 vCPUs, summing to 31 min.", "r²SCAN single point, 7 runs: from 12 s (8 atoms, 50 k-points) to 80 s (47 atoms, 4 k-points, charged cell) on 4 vCPUs (Intel Xeon), summing to 6.6 min.", "The learned potential PET-MAD, relaxations and nudged elastic bands for a vacancy's hops, then single points of the smaller cell in PET-OMat (47 atoms, at least 5 paths, minima and saddles relaxed again with 287 atoms): 4.0 min on 16 vCPUs (Intel Xeon).", "The learned potential PET-MAD, finite-difference Hessian to precondition DFT's steps, 6 runs (47 atoms): 24 to 42 s each on 4 vCPUs, summing to 3.1 min.", "Together these used 9.9 vCPU-hours."]}}